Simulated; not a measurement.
{"step": "MoH2Cp2* → MoHCp2* + H*", "covered_by": "CO*, 18 in the cell, or 10.3 a nm²", "abbreviations": {"Cp": "cyclopentadienyl, C5H5"}, "face": "Mo(110)", "about": "Part of a network of reactions for the thermal atomic layer deposition of Mo on itself. The slab was cut from the crystal at rev-vdW-DF2's lattice (a = 3.149 Å), and is 6.7 Å thick, with its lowest 50% of atoms held. In rev-vdW-DF2's tests of this slab with Cl, CO and an adatom, a finer k-mesh than the energies' moved an energy of adsorption by up to 0.03 eV (1.5%), a wider cell (where the site was the same) by 0.02 eV (0.8%), and more held layers by 0.02 eV (0.9%), where the percentages are of those energies' mean size. ", "method": "Plane-wave PAW DFT in our DFT code. rev-vdW-DF2 made the structures and vibrations, from starts that learned potentials proposed, and r²SCAN+rVV10, optB88-vdW and RPBE are single points on those structures. optB88-vdW is close kin to rev-vdW-DF2, so their agreement shows little. RPBE has no dispersion, so it binds large fragments too weakly, to the slab and to each other. A star marks what is adsorbed. Energies are electronic, with no zero-point energy unless they say so. PET-MAD ran with D3 dispersion. The slab is Mo100, with its lowest 50 atoms held, in a cell of 1.75 nm² by 25 Å, with a dipole correction. Its k-mesh is 2×2 shifted for structures and 3×3 for energies, which are extrapolated from a Gaussian smearing of 0.2 eV. Each energy had a search for lower electronic states. rev-vdW-DF2's also tested for a magnet, and the other methods have spin only where it found one. In a bond or a structure the slab's atoms are marked (s) and the layer's (l), and z is from the slab's highest atom under the layer alone. Atoms count as bonded within 1.22 times the sum of their covalent radii plus 0.1 Å, and hollows of different stacking aren't told apart. Wavenumbers are with the slab held still, so by the reduced mass the stretch of a bond to one of its atoms is too low, by up to about half where that atom is much the lighter. The layer is held still too, so the stretch of a heavy atom's bond to one of its light atoms can be several times too low. The layer's copies are spectators, and whatever the equation names is added to them. Every structure has that same count, which stay whole on the slab but are arranged anew, and its energy is taken against the layer alone, as its own search arranged it, which needn't be the lowest way. What is added can squeeze the spectators into the rest of a small cell, which can cost more than on a wide face at this coverage. Only a metal atom that is added, bare or in a complex, may bond to spectators, and not if one of its ligands is their like. Any other bond to one counts as another species, and so as another step. Whether such a layer would form, or last at a process's temperature, isn't tested here. Each reactant and product is at its lowest found, in a cell of its own with the whole layer. But MoH2Cp2* was sought by landing the free molecule, so a lower form may lie behind a barrier. A path may pass through such a form, and the values still count from the given one.", "the_layer_alone_in_rev-vdW-DF2": {"copies_by_their_bonds": {"C to 1 Mo": 10, "C to 3 Mo": 4, "C to 2 Mo": 3, "C to 3 Mo; O to 1 Mo": 1}}, "search": "The learned potential PET-MAD began 18 scans and 40 guesses with the bonds half made, tried tops in 96 further arrangements of the spectators, and refined the lowest. A further search put DFT's top on the clean face among the spectators. Another search began from a low pose of MoH2Cp2* that DFT had relaxed. DFT tried only the lowest few paths, and a lower one may exist. Moves between sites, of the spectators too, are taken to be faster than the step.", "known_errors": ["Against 15 barriers of small molecules on Ru, Rh, Ir and NiAl, derived from measurements (three are those of functionals that match molecular beams, one of them RPBE), the mean absolute error was 0.41 eV (46% of the mean size) in rev-vdW-DF2, 0.50 (55%) in r²SCAN+rVV10, 0.35 (39%) in optB88-vdW and 0.16 (18%) in RPBE. On average rev-vdW-DF2 put the 7 from the gas 0.56 eV (77%) too low, the 5 splittings on the surface 0.29 eV (31%) too low and the 3 recombinations 0.28 eV (22%) too high. In rev-vdW-DF2, 29 differences between them of over 0.2 eV (0.87 on average) were 58% off, and 86% had the right sign. So rev-vdW-DF2 missed our pass mark (0.2 eV and 25%, with differences under 50% off and 85% right in sign). RPBE met it. Trends between faces are barely tested. No measured case had a halogen, a precursor or a large ligand, or was on Mo or a silicide.", "In all 26 whole reactions that were checked against tabulated enthalpies (of metal halides, carbonyls and RuO₄), all four methods put the way from the gaseous precursor to the film too far uphill, by a mean 1.6 to 1.9 eV a molecule (47% to 57% of the mean size). Their spread doesn't show this error, and how it's shared among the steps is unknown.", "That check is of clean faces. Among spectators only two values were checked, water's binding among O on Ru and CO's barrier to burning among O on Rh (with 0.44 of a layer, against the measured 0.5), and the mean absolute error was 0.18 eV (20% of the mean size) in rev-vdW-DF2, 0.33 (37%) in r²SCAN+rVV10, 0.18 (21%) in optB88-vdW and 0.27 (30%) in RPBE. These are too few for a pass.", "A lower arrangement may exist. A fragment that is no step's reactant has seldom had such a start.", "Of 161 random states and tops on covered faces, a search twice as long from another seed found one lower by over 0.1 eV for 29 (18%), by 1.12 eV at most, and only a higher one for 25. It found one for 1 of the 2 that had none.", "In 14 random cases with no spin in the narrower cells, VASP's r²SCAN+rVV10 gave the saddles' heights over their two ends within 0.008 eV of this program's on average (1.0% of their mean size), and 0.04 eV at worst."], "outcome": "The top is a saddle that was converged on DFT's forces, with a negative curvature along its mode. DFT relaxations from its two sides gave the structures before and after it. Those could stop at 0.05 eV/Å, so either may be a shelf and no true minimum.", "top_above_the_reactants_eV": {"clean": {"rev-vdW-DF2": 0.12, "r²SCAN+rVV10": 0.15, "optB88-vdW": 0.13, "RPBE": 0.16}}, "top_above_the_free_molecule_eV": {"clean": {"rev-vdW-DF2": -4.5, "r²SCAN+rVV10": -4.88, "optB88-vdW": -4.28, "RPBE": -2.19}}, "rise_of_the_top_from_the_clean_face_eV": {"rev-vdW-DF2": 3.09, "r²SCAN+rVV10": 2.98, "optB88-vdW": 3.22, "RPBE": 5.13, "range": "2.15 eV, 60% of their mean size (0.24 eV without RPBE)", "signs": "agree"}, "rates": {"about": "By transition-state theory, at kT/h over the highest in free energy of the top and the two sides, with no tunnelling, diffusion or count of equivalent paths. Where two fragments meet, a constant is per site, and is to be multiplied by both coverages. The adsorbate's atoms vibrate harmonically on a rigid slab, with imaginary modes and those under 50 cm⁻¹ raised to that, which understates the entropy of what is loosely bound. They leave out the layer's own vibrations and the entropy of its arrangements. The products apart have no energy here, so no rise to them is counted.", "°C": [200, 300, 400], "from_the_gas": {"about": "Of an ideal gas that is trapped at every collision, and then either leaves or takes this step, on 15 sites a nm². It assumes a free way to where the path begins, which may be a ready hole in the layer, so the real chance may be orders of magnitude lower.", "collisions_per_site_and_s_at_10_Pa": [5300.0, 4900.0, 4500.0], "log10_chance_per_collision_if_the_way_in_is_free": {"rev-vdW-DF2": [0.0, 0.0, 0.0], "r²SCAN+rVV10": [0.0, 0.0, 0.0], "optB88-vdW": [0.0, 0.0, 0.0], "RPBE": [-38.2, -32.7, -28.8], "range": [38.2, 32.7, 28.8], "range_without_RPBE": [0.0, 0.0, 0.0]}}}, "in_rev-vdW-DF2": {"apart": {"MoH2Cp2*": "Mo to 4 Mo; C to 1 Mo (×4); C to 2 Mo; H to 2 Mo (×2); Mo to a spectator's O; Mo to a spectator's C"}, "along_the_path": {"before": {"eV_against_the_top_on_the_structures_mesh": -0.64, "parting_Mo1–H23_Å": 1.94, "bonded": "Mo to 3 Mo; C to 1 Mo (×4); C to 3 Mo; H to 1 Mo; H to 2 Mo; Mo to a spectator's C"}, "top": {"eV_against_the_top_on_the_structures_mesh": 0.0, "parting_Mo1–H23_Å": 2.46, "bonded": "Mo to 4 Mo; C to 1 Mo (×3); C to 3 Mo; C to 2 Mo; H to 2 Mo (×2); Mo to a spectator's C"}, "after": {"eV_against_the_top_on_the_structures_mesh": -0.11, "parting_Mo1–H23_Å": 3.11, "bonded": "Mo to 4 Mo; C to 1 Mo (×3); C to 3 Mo; C to 2 Mo; H to 2 Mo; H to 3 Mo; Mo to a spectator's C"}}, "at_the_top": {"bonds_to_the_slab_Å": {"Mo1–Mo(s)": [2.77, 2.94, 3.1, 3.44], "C12–Mo(s)": [2.25], "C14–Mo(s)": [2.21], "C16–Mo(s)": [2.41, 2.52, 2.6], "C18–Mo(s)": [2.16], "C20–Mo(s)": [2.57, 2.67], "H22–Mo(s)": [1.97, 2.13], "H23–Mo(s)": [1.8, 1.85]}, "own_bonds_Å": {"Mo1–C2": 2.36, "Mo1–C4": 2.39, "C2–C4": 1.43, "Mo1–C6": 2.42, "C4–C6": 1.41, "Mo1–C8": 2.37, "C6–C8": 1.44, "Mo1–C10": 2.35, "C2–C10": 1.42, "C8–C10": 1.43, "Mo1–C14": 2.33, "C12–C14": 1.49, "Mo1–H15": 2.06, "C14–C16": 1.54, "C16–C18": 1.46, "C12–C20": 1.43, "C18–C20": 1.44, "Mo1–H22": 1.85}, "bader_charge_e": -0.33, "bader_charges_e": {"Mo1": 1.19, "C2": -0.11, "C4": -0.09, "C6": -0.11, "C8": -0.15, "C10": -0.1, "C12": -0.19, "C14": -0.4, "C16": -0.34, "C18": -0.2, "C20": -0.18}, "work_function_eV": {"the_layer_alone": 6.61, "with_it": 5.53}, "wavenumbers_cm-1": "431i 100 119 141 156 163 188 216 225 242 264 292 309 327 337 395 506 574 579 582 707 738 743 774 802 821 822 829 836 853 870 893 921 937 950 955 1000 1002 1019 1022 1026 1057 1058 1070 1073 1103 1120 1198 1250 1250 1266 1301 1308 1346 1353 1365 1409 1432 1556 2744 3018 3121 3125 3129 3139 3170 3175 3177 3191", "to_the_nearest_spectators_Å": ["Mo1–C(l) 1.99", "H23–C(l) 1.92", "H19–O(l) 2.12"], "structure_Å": "Mo1 0.00 0.00 2.33; C2 0.77 1.46 4.01; H3 1.26 2.39 3.77; C4 -0.64 1.32 4.21; H5 -1.38 2.11 4.12; C6 -0.89 -0.02 4.57; H7 -1.88 -0.44 4.79; C8 0.35 -0.73 4.56; H9 0.50 -1.78 4.79; C10 1.38 0.19 4.22; H11 2.44 -0.03 4.16; C12 -2.97 -1.66 2.16; H13 -3.47 -0.84 2.67; C14 -1.49 -1.77 2.10; H15 -1.02 -1.61 3.11; C16 -1.22 -3.27 1.87; H17 -0.31 -3.68 2.33; C18 -2.47 -3.96 2.19; H19 -2.52 -4.82 2.84; C20 -3.52 -2.97 2.18; H21 -4.53 -3.18 2.54; H22 1.67 -0.14 1.54; H23 0.61 -2.07 1.15; Mo(s) -0.78 -1.62 0.01; Mo(s) -1.65 0.88 -0.14; Mo(s) 2.01 -1.67 0.09; Mo(s) 1.13 0.91 -0.03; Mo(s) -3.49 -1.66 -0.03; Mo(s) -2.50 -4.19 0.04; Mo(s) 0.19 -4.24 -0.08; C(l) -0.49 1.72 1.44; C(l) 2.31 -2.51 1.92; O(l) -1.71 -6.76 3.11"}}, "notes": ["In RPBE the reactant lies above the free molecule at this structure, so barriers and rates from that state mean little there."], "doubts": ["The barrier to getting through the layer from the gas has no estimate here, and may be what limits this step.", "Some of these results are doubtful; see the notes after them."], "notes_on_the_results": {"doubts": ["MoH2Cp2* has a ring that lies on the surface, and holds its Mo by only one carbon, so it's well on the way to splitting.", "In rev-vdW-DF2 1 of 6 starts of MoH2Cp2* didn't stay as they were. The lowest of those became MoHCp2* + H*, 1.63 eV above the given state, which may be short-lived.", "MoH2Cp2* on the clean face has a ring that lies on the slab, and holds its Mo by only one carbon, so it's well on the way to splitting.", "In rev-vdW-DF2 2 of 5 starts of MoH2Cp2* on the clean face didn't stay as they were. The lowest of those became MoH2(cyclo[CCHCHCHCH])(Cp)* + H*, 0.69 eV below the given state, which may be short-lived.", "On PET-MAD 19 of 64 starts of MoH2Cp2* on the clean face broke up, so it may split as it lands. Its state is only the lowest that stayed whole."]}, "run_times": ["a search for a fragment's layers with the learned potential PET-MAD (166 atoms): 9,360 s on 16 vCPUs (AMD EPYC).", "anneals by molecular dynamics, and relaxations with a learned potential, and not DFT (136 atoms): 64 s on one shared H100.", "relaxations with a learned potential, and not DFT (136 atoms): 2 s on one shared H100.", "rev-vdW-DF2 relaxation of a slab in our DFT code, 4 runs (136 atoms): 453 to 2,226 s each on 16 vCPUs (AMD EPYC, Intel Xeon).", "rev-vdW-DF2 single point on a slab in our DFT code, with a search for lower electronic states, 3 runs (136 atoms): 220 to 2,271 s each on 16 vCPUs (Intel Xeon).", "a search for a fragment's poses with the learned potential PET-MAD (123 atoms): 732 s on 16 vCPUs (AMD EPYC).", "a search for a step's saddles with the learned potential PET-MAD, 4 runs (123 to 159 atoms): 1,104 to 3,808 s each on 16 vCPUs (AMD EPYC, Intel Xeon).", "a search for a fragment's poses among spectators with the learned potential PET-MAD (159 atoms): 1,903 s on 16 vCPUs (AMD EPYC).", "rev-vdW-DF2 search for a saddle and its ends in our DFT code, with the learned potential PET-MAD choosing the steps, 4 runs (159 atoms): 1,291 to 5,565 s each on 16 vCPUs (AMD EPYC, Intel Xeon).", "r²SCAN+rVV10 single point on a slab in our DFT code, with a search for lower electronic states, 2 runs (136 to 159 atoms): 296 to 1,247 s each on 16 vCPUs (AMD EPYC, Intel Xeon).", "optB88-vdW single point on a slab in our DFT code, with a search for lower electronic states, 2 runs (136 to 159 atoms): 188 to 251 s each on 16 vCPUs (Intel Xeon).", "RPBE single point on a slab in our DFT code, with a search for lower electronic states, 2 runs (136 to 159 atoms): 83 to 148 s each on 16 vCPUs (AMD EPYC, Intel Xeon).", "a run of our DFT code that needed more memory (159 atoms): 2,328 s on 16 vCPUs (Intel Xeon).", "rev-vdW-DF2 single point on a slab in our DFT code, with a search for lower electronic states (159 atoms): 406 s on 32 vCPUs (Intel Xeon).", "rev-vdW-DF2 force constants of an adsorbate by finite differences in our DFT code, 4 runs (159 atoms): 1,859 to 5,708 s each on 16 vCPUs (Intel Xeon)."]}